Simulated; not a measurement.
{"formula": "Na3NdAc2Te6", "space_group": "C2/m", "property": "relaxed structure and formation energy", "method": {"name": "r²SCAN+rVV10", "program": "our DFT code", "known_error": "On compounds with a large volume per atom in our tests, it missed measured formation enthalpies by 0.06 eV per atom and volumes by 1.7% on average."}, "notes": ["A learned potential took the relaxation's first steps, and DFT finished it. No distortion of lower symmetry was looked for, except any that an order of spins or orbitals brings, so the crystal may be unstable against one.", "The values with spin–orbit coupling rest on a further run, with no atom moved. All the others leave it out. In our tests on six compounds, our DFT code and VASP differed by 0.01 eV per atom on average in the coupling's effect on the formation energy.", "The hull is built from a list of measured and predicted phases of these elements, in the same method. Most of those were relaxed by a learned potential and then loosely by DFT, which in a few left the potential's cell as it was.", "A label such as Na1 counts that element's sites, in the structure's order.", "The formation energy is relative to bcc Na, double hcp Nd, fcc Ac and trigonal Te.", "Our list of phases has no other structure of this formula, so none was compared.", "Nd is calculated as trivalent, with its 4f electrons held in the core, so their moment and levels are left out. Its PAW file is pslibrary's, regenerated with an added f projector that was set by agreement with VASP.", "Holding 4f in the core leaves false steps in formation energy from one lanthanide to the next. The energy above the hull mostly cancels these steps. A frozen 4f shell overstates the lanthanides' contraction. In our r²SCAN tests against measured cells, insulators' volumes were typically 2% too large with Pr or Nd and 1 to 2% too small with Dy to Tm, against 0.5% too large with Y, La or Lu.", "Actinium has no stable isotope, so this crystal is radioactive.", "The gap in r²SCAN+rVV10 is typically 20 to 30% too narrow, by our tests.", "With spin–orbit coupling a gap in r²SCAN+rVV10 is usually too narrow, so it needn't be nearer the real one than the gap without.", "Its values with spin–orbit coupling are our DFT code's without it, plus the changes that VASP finds in r²SCAN, since our DFT code can't add it with our PAW files that hold 4f electrons in the core."], "values": {"formation_energy_eV_per_atom": -1.622, "energy_above_hull_meV_per_atom": 5, "band_gap_eV": 1.74, "gap_is_direct": false, "least_direct_gap_eV": 1.86, "density_g_per_cm3": 5.64, "volume_Å3_per_atom": 35.18, "magnetic_order_without_4f_moments": "none", "formation_energy_with_spin_orbit_eV_per_atom": -1.602, "band_gap_with_spin_orbit_eV": 1.5, "least_direct_gap_with_spin_orbit_eV": 1.65, "dimensions_of_bonding": 3, "is_polar": false, "nearest_neighbours_Å": {"Nd–Te": 3.2, "Na–Te": 3.24, "Ac–Te": 3.29}, "neighbours": {"Na1": "6 Te (2 at 3.25 and 4 at 3.35 Å) [NaTe₆ octahedron]", "Na2": "6 Te (3 at 3.24, 2 at 3.26 and 1 at 3.35 Å) [NaTe₆ octahedron]", "Nd": "6 Te (2 at 3.20 and 4 at 3.21 Å) [NdTe₆ octahedron, angles 87 to 93°]", "Ac": "6 Te at 3.29 to 3.33 Å [AcTe₆ octahedron]", "Te1": "1 Nd at 3.20 Å, 3 Na (2 at 3.24 and 1 at 3.35 Å) and 2 Ac at 3.30 Å", "Te2": "3 Na (1 at 3.25 and 2 at 3.26 Å) and 3 Ac (2 at 3.32 and 1 at 3.33 Å)", "Te3": "2 Nd at 3.21 Å, 3 Na (1 at 3.24 and 2 at 3.35 Å) and 1 Ac at 3.29 Å"}, "lowest_mixture_of_other_formulas": [{"formula": "NaAcTe2", "space_group": "R-3m", "share_of_atoms": 0.667, "formation_energy_eV_per_atom": -1.651, "structure_is_by_analogy": true}, {"formula": "NaNdTe2", "space_group": "R-3m", "share_of_atoms": 0.333, "formation_energy_eV_per_atom": -1.579, "structure_is_by_analogy": true}], "energy_above_that_mixture_meV_per_atom": 5}, "structure": {"cell": {"a": 20.079, "b": 4.672, "c": 9.198, "beta": 101.85}, "sites": [["Na", "2a", 0, 0, 0], ["Na", "4i", 0.333, 0, 0.6668], ["Nd", "2c", 0, 0, 0.5], ["Ac", "4i", 0.3349, 0, 0.1705], ["Te", "4i", 0.1627, 0, 0.5746], ["Te", "4i", 0.1655, 0, 0.0859], ["Te", "4i", 0.4977, 0, 0.7384]], "relaxed_in": "r²SCAN+rVV10", "before_relaxation": {"source": "a calculated one from the Alexandria database", "space_group": "C2/m", "cell": {"a": 20.326, "b": 4.704, "c": 9.32, "beta": 102.35}, "sites": [["Na", "2a", 0, 0, 0], ["Na", "4i", 0.3334, 0, 0.668], ["Nd", "2c", 0, 0, 0.5], ["Ac", "4i", 0.3348, 0, 0.1711], ["Te", "4i", 0.1619, 0, 0.5765], ["Te", "4i", 0.1664, 0, 0.0827], ["Te", "4i", 0.4987, 0, 0.7363]]}}, "notes_on_the_results": {"notes": ["Through its 6 Te, Na1 shares edges with 6 Na, 2 Nd and 4 Ac, and corners with 4 Nd and 2 Ac. Through its 6 Te, Na2 shares edges with 6 Na, 2 Nd and 4 Ac, and corners with 1 Nd and 5 Ac. Through its 6 Te, Nd shares edges with 6 Na, 2 Nd and 4 Ac, and corners with 6 Na. Through its 6 Te, Ac shares edges with 6 Na, 2 Nd and 4 Ac, and corners with 6 Na.", "No moments survive from a start with parallel spins.", "The band gap is indirect, from a point near k = (0, 0.06, 0) to the zone-boundary point k = (1, 0, 0). The least direct gap lies at a point near k = (0.42, 0, 0.06). Here k is in the reciprocal axes of the conventional cell.", "In VASP's r²SCAN, the gap with spin–orbit coupling is 1.53 eV, against 1.77 eV without it. Its band edges weren't searched for again with spin–orbit coupling, so its gap with that may be too wide."]}, "run_times": {"relaxation_and_ground_state": ["The learned potential PET-OMat, first guess at the structure, which DFT may not use (12 atoms): 8 s on 4 vCPUs (AMD EPYC).", "Our DFT code, r²SCAN+rVV10 single point (12 atoms, 25 k-points, spin-polarised): 1.7 min on 4 vCPUs (Intel Xeon).", "Our DFT code, r²SCAN+rVV10 relaxation, 2 runs (12 atoms): 53 s (96 k-points, 2 steps) and 66 s (25 k-points, 7 steps) on 16 vCPUs (Intel Xeon).", "Our DFT code, r²SCAN+rVV10 single point with band energies, 3 runs (12 atoms, 25 k-points): from 9 s (bands at 25 k-points) to 39 s (bands at 62 k-points) on 16 vCPUs, summing to 73 s.", "Our DFT code, r²SCAN+rVV10 single point with band energies (12 atoms, 25 k-points, bands at 10 k-points): 47 s on 4 vCPUs (Intel Xeon)."]}}